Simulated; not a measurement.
{"formula": "Ba2Mg2CuP3", "space_group": "P6_3/mmc", "property": "lattice thermal conductivity", "of": {"temperature_K": 600}, "method": {"name": "the phonons' Boltzmann equation with three-phonon, four-phonon and isotope scattering, and wave-like tunnelling between branches, on forces from r²SCAN", "program": "The DFT code, phono3py 4.13 and FourPhonon 1.3, with our own scripts for the force constants", "known_error": "In our test of r²SCAN near 300 K on 7 crystals with such strongly damped phonons, it was typically a factor of 1.4 from the measured value, and mostly too low."}, "notes": ["The crystal is taken as perfectly ordered, and any mixing of its elements on one kind of site, as in a solid solution, would usually lower the conductivity, and greatly if their masses differ widely.", "The conductivity is a mean over directions, for the perfect lattice as it is at 0 K, whether or not that survives to this temperature.", "The force constants were fitted to the forces in 54 randomly displaced supercells, with Born charges found by perturbation theory with r²SCAN.", "The strongest bonds set the cubic forces' share, which says little of a loosely held atom.", "The carriers' medians are weighted by the heat that each mode carries, and that of the free path needn't be the product of the other two. These medians follow whichever modes still carry the heat, so more scattering can raise them.", "Branches are counted from the lowest at each wavevector.", "The phonons' mesh has 507 wavevectors, and a listed mode's share of the heat is that of all its equivalent wavevectors together. The modes nearest Γ also stand for the longer waves that the mesh misses, so their shares, and those of the lowest frequencies, depend on the mesh.", "Tunnelling between branches is in the conductivity, and is left out of the shares of the heat and of the medians.", "An element's sites are numbered in the order in which the structure lists them.", "Wavevectors q are in the reciprocal axes of the conventional cell."], "caution": "Some of these results are doubtful; see the notes after them.", "structure": {"cell": {"a": 4.305, "c": 24.349}, "sites": [["Ba", "4e", 0, 0, 0.1573], ["Mg", "4f", "1/3", "2/3", 0.5384], ["Cu", "2c", "1/3", "2/3", 0.25], ["P", "2d", "1/3", "2/3", 0.75], ["P", "4f", "1/3", "2/3", 0.0699]], "relaxed_in": "r²SCAN", "starting_structure": "a calculated one, made by putting other elements into a structure from the Materials Project or the Crystallography Open Database and relaxing it with the learned potential PET-OMat"}, "values": {"conductivity_W_per_m_K": 1.4, "conductivity_by_axis_W_per_m_K": {"a": 1.5, "b": 1.5, "c": 1.2}, "isotopically_pure_conductivity_W_per_m_K": 1.4, "conductivity_in_100_nm_grains_W_per_m_K": 1.2, "conductivity_by_axis_within_one_100_nm_grain_W_per_m_K": {"a": 1.4, "b": 1.4, "c": 0.72}, "frequency_below_which_heat_is_carried_in_100_nm_grains_cm-1": {"50%": 84, "90%": 213}, "percent_of_heat_by_the_lowest_three_branches_in_100_nm_grains": 25, "lattice_thermal_diffusivity_mm2_per_s": 0.84, "isochoric_heat_capacity_MJ_per_m3_K": 1.66, "heat_carriers": {"median_free_path_nm": 4.6, "median_speed_km_per_s": 2.4, "median_lifetime_ps": 3.2, "percent_of_heat_capacity_that_carries_half_the_heat": 2.7}, "frequency_below_which_heat_is_carried_cm-1": {"50%": 70, "90%": 209}, "percent_of_heat_by_frequency_cm-1": {"0 to 25": 22, "25 to 50": 16, "50 to 75": 16, "75 to 100": 8, "100 to 125": 3, "125 to 150": 6, "150 to 175": 7, "175 to 200": 8, "200 to 225": 8, "225 to 250": 1, "over 250": 5}, "percent_of_heat_by_branch": {"1": 8, "2": 12, "3": 15, "4": 3, "5": 7, "6": 3, "7 to 48": 52}, "modes_that_carry_the_most_heat": [{"branch": 3, "at": "q = (0, 0, 1/3)", "equivalent_wavevectors": 2, "frequency_cm-1": 24, "speed_km_per_s": 5.1, "lifetime_ps": 76, "percent_of_heat": 9.3}, {"branch": 5, "at": "q = (1/13, 0, 1/3)", "equivalent_wavevectors": 12, "frequency_cm-1": 41, "speed_km_per_s": 4.6, "lifetime_ps": 6.4, "percent_of_heat": 4.6}, {"branch": 2, "at": "q = (1/13, 0, 1/3)", "equivalent_wavevectors": 12, "frequency_cm-1": 25, "speed_km_per_s": 2.8, "lifetime_ps": 12, "percent_of_heat": 3.1}, {"branch": 2, "at": "q = (1/13, 0, 0)", "equivalent_wavevectors": 6, "frequency_cm-1": 22, "speed_km_per_s": 3.1, "lifetime_ps": 15, "percent_of_heat": 3.0}, {"branch": 3, "at": "q = (1/13, 0, 0)", "equivalent_wavevectors": 6, "frequency_cm-1": 34, "speed_km_per_s": 4.7, "lifetime_ps": 5.6, "percent_of_heat": 2.5}, {"branch": 1, "at": "q = (0, 0, 1/3)", "equivalent_wavevectors": 2, "frequency_cm-1": 15, "speed_km_per_s": 3.2, "lifetime_ps": 38, "percent_of_heat": 1.8}, {"branch": 2, "at": "q = (0, 0, 1/3)", "equivalent_wavevectors": 2, "frequency_cm-1": 15, "speed_km_per_s": 3.2, "lifetime_ps": 38, "percent_of_heat": 1.8}, {"branch": 1, "at": "q = (1/13, 0, 1/3)", "equivalent_wavevectors": 12, "frequency_cm-1": 25, "speed_km_per_s": 2.8, "lifetime_ps": 6.3, "percent_of_heat": 1.6}], "heat_capacity_weighted_anharmonic_linewidth_percent_of_frequency": 5.2, "cubic_forces_at_classical_thermal_displacements_percent_of_harmonic": 27, "four_phonon_percent_of_heat_carrying_phonons_scattering": 14, "tunnelling_percent_of_conductivity": 10}, "ground_state": {"method": "r²SCAN", "program": "dft", "energy_above_hull_meV_per_atom": 7, "magnetic_order": "none"}, "notes_on_the_results": {"notes": ["The conductivity would be 17% higher without four-phonon scattering, and 1% lower in the relaxation-time approximation.", "Our own correction for the longest sound waves, which phono3py's mesh samples poorly, gives 9% of the conductivity.", "The grains' walls are taken to scatter every phonon. The conductivity in grains includes 0.14 W/(m K) of tunnelling, which was calculated again with the walls' scattering added to the modes' widths. The values by axis within one grain include tunnelling.", "Tunnelling isn't calculated again for the mean values without four-phonon scattering and with one isotope of each element, but is held at 0.14 W/(m K).", "By the fitted force constants, the lowest optical mode at Γ is 39 cm⁻¹, moving the atoms mostly perpendicular to c, with 66% of its kinetic energy on Ba, 23% on Cu and 11% on P; and the lowest mode of the waves that double the cell, at A, is 22 cm⁻¹, moving the atoms mostly perpendicular to c, with 59% of its kinetic energy on Ba, 18% on P (12% on P2) and 14% on Cu. Under 40 cm⁻¹ the fit can be off by tens of cm⁻¹, and can hide a weak instability. A mode can be low because its atoms are heavy, so these shares needn't show which atom is held most loosely.", "At 600 K its phonons are strongly damped. Heat then also shifts their frequencies, which is left out, and can change the value by a third or more.", "A separate calculation of its harmonic spectrum, by frozen waves, found no imaginary mode at its own wavevectors.", "The remaining notes are on the crystal's structure and ground state.", "At its size, the gap in r²SCAN is typically 20 to 40% too narrow, by our tests, and can be under half the real one."]}, "run_times": {"this_property": ["Drawing of randomly displaced supercells: 1 s on 4 vCPUs (Intel Xeon).", "r²SCAN single point, 58 runs: from 10 s (48 atoms, 8 k-points) to 38 s (80 atoms, 12 k-points) on 16 vCPUs (AMD EPYC), summing to 16 min.", "r²SCAN DFPT permittivity and Born charges with their ground state (16 atoms, 98 k-points, 588-point k-mesh for the density and further k-points of its own for the field's response): 88 s on 16 vCPUs (AMD EPYC).", "phono3py and FourPhonon, phonon Boltzmann transport with three-phonon scattering and randomly sampled four-phonon processes, after a fit of force constants to given forces (16 atoms, 507 three-phonon q-points): 2.7 min on 16 vCPUs (AMD EPYC).", "Together these used 5.5 vCPU-hours."]}}